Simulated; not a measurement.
{"formula": "Eu6SbO12", "space_group": "R-3", "property": "band gap", "method": {"name": "HSE06, without phonons or spin–orbit coupling", "program": "dft", "known_error": "In our tests HSE06 and r²SCAN disagreed on which magnets are half-metals, as on Co₂MnSi and Co₂FeSi, and we have no test of one spin's gap against measurement."}, "notes": ["HSE06 exaggerates a metal's splitting of the spins, and can make a half-metal of one that really has no such gap, or no moments.", "The calculation keeps the crystal's symmetry, so it could miss a gap that needs orbitals or charges to order, or atoms to pair.", "The remaining notes are on the crystal's structure and ground state.", "r²SCAN can make the volume of a compound of divalent Eu 5% too small. It also binds trivalent Eu too weakly, by about 0.6 eV for each Eu atom beyond its usual error, in our test against measurement.", "r²SCAN can choose the wrong magnetic order in a metal."], "caution": "The crystal's structure or ground state is in some doubt; see the notes after the results.", "structure": {"cell": {"a": 9.93, "c": 9.512}, "sites": [["Eu", "18f", 0.0481, 0.2575, 0.6527], ["Sb", "3a", 0, 0, 0], ["O", "18f", 0.0331, 0.225, 0.4019], ["O", "18f", 0.0428, 0.1905, 0.8912]], "relaxed_in": "r²SCAN", "starting_structure": "a guess, made by putting other elements into another crystal's structure, and relaxing or resizing it with learned potentials"}, "values": {"band_gap_eV": 0.0, "gap_of_one_spin_eV": 5.83}, "ground_state": {"method": "r²SCAN", "program": "dft", "energy_above_hull_meV_per_atom": 0, "band_gap_eV": 0.0, "band_gap_with_spin_orbit_eV": 0.0, "magnetic_order": "ferromagnetic"}, "notes_on_the_results": {"notes": ["It is a half-metal in HSE06: the minority spin has a gap of 5.83 eV, with the Fermi level about 0.7 eV above the gap's lower edge.", "In r²SCAN it is a half-metal too.", "The remaining notes are on the crystal's structure and ground state.", "Its Eu has a moment of about 6 μB, which marks it as trivalent, or nearly so. The real trivalent ion has no moment in its ground state, since its orbital moment, which is left out here, cancels its spin. r²SCAN also puts its one empty majority-spin 4f level at or just above the Fermi level, which closes any real gap or makes it far too narrow.", "r²SCAN puts europium's filled 4f states too high, which often closes a gap, and then makes its magnetic order unreliable. In that functional the crystal's electrons nearly fill whole bands, so the real one may well be a semiconductor."]}, "run_times": {"this_property": ["HSE06 single point with band energies (19 atoms, 4×4×4 k-mesh, bands at 7 k-points, spin-polarised): 4.5 min on 16 vCPUs (Intel Xeon).", "HSE06 single point with band energies (19 atoms, 4×4×4 k-mesh, bands at 7 k-points, spin-polarised): 1.9 min on 32 vCPUs (Intel Xeon).", "PBEsol+U single point, 2 runs (19 atoms, 3×3×3 k-mesh, spin-polarised): 11 to 22 s each on 4 vCPUs (Intel Xeon).", "PBEsol+U search for the lowest filling of the orbitals (19 atoms, 3×3×3 k-mesh, spin-polarised, light settings): 5.8 min on 4 vCPUs (Intel Xeon).", "Together these used 2.6 vCPU-hours."]}}